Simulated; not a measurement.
{"material": "amorphous Hf₇₇Ti₂₃ oxide", "nominal_atomic_percent": {"Hf": 25.67, "O": 66.67, "Ti": 7.67}, "how_its_cells_were_made": "The learned potential PET-MAD-S 1.6 cooled 6 melts of about 102 atoms (starting temperature 4100 to 4400 K) at 91 to 97 K/ps, with its pressure corrected to DFT's, to 45% of their starting temperature, and then to 300 K in a few ps. VASP, in r²SCAN+rVV10 without spin, then relaxed each glass's atoms and volume at 0 K. Springs kept the hot anions from pairing. So fast a quench leaves more disorder than a real glass has, and the composition may really crystallise or unmix.", "cells": 6, "density": {"method": "The volume that VASP's r²SCAN+rVV10 gave after the learned potential's quench.", "known_error": "It was 4% from the measured density (root mean square) in 45 oxide glasses and dense films.", "g_per_cm3": 8.39}, "thermal_conductivity": {"method": "Calculated by the harmonic theory of Allen and Feldman, in r²SCAN+rVV10 without spin, by our plane-wave PAW DFT code. That relaxed each cell's atoms again at its volume, to 0.003 eV/Å, and found its force constants by perturbation theory, at 500 eV and Γ. They were interpolated to 4×4×4 wavevectors, with the long-ranged forces of the Born charges. A mode's diffusivity sums its couplings to the others by the heat flux, and we gave that sum's delta function a Gaussian's standard deviation of 1.1 to 1.2 meV, which is four spacings of the lower half of the modes. The modes have Bose–Einstein statistics, and the structure is frozen at every temperature. Anharmonicity, the long free paths of sound waves, any electrons' heat and a film's interfaces are left out.", "known_error": "It usually reads low, and it failed its check on films. For about 55 bulk oxide glasses at room temperature, it gave a median 0.8 of the measured value, and 0.65 to 1.1 for eight in ten. About a quarter of those were measured as diffusivities, which we multiplied by our own heat capacities. For 19 oxide and nitride films the median was 0.8 too, but that range was 0.5 to 1.6, and it predicted the changes between one laboratory's films no better than assuming none. In–Zn and In–Ga–Zn oxides read 0.45 to 0.75, and no oxide of Hf or Zr could be checked. Other temperatures are nearly unchecked, and the cold values can be much lower still, as Si₃N₄'s was at 100 K.", "numerical_tests": "In tests on three to fourteen oxide cells each, other k-points, a higher cutoff or HSE06 moved the value at 300 K by under 2%. Twice the atoms moved Al₂O₃'s by 2%, and SiO₂'s by −1 ± 8%. VASP's force constants, with our own sum, agreed within 3% in two cells.", "cautions": ["Some of these results are doubtful; see the notes after them."], "at_300_k_w_per_m_k": 0.874, "its_standard_error_over_the_cells": 0.005, "by_cell_at_300_k_w_per_m_k": {"1": 0.885, "2": 0.885, "3": 0.873, "4": 0.869, "5": 0.855, "6": 0.878}, "thermal_diffusivity_at_300_k_mm2_per_s": 0.335, "by_temperature_w_per_m_k": {"100 K": 0.404, "150 K": 0.573, "200 K": 0.706, "250 K": 0.803, "300 K": 0.874, "400 K": 0.963, "500 K": 1.01, "600 K": 1.04}, "notes_on_the_results": {"cautions": ["In cell 4, the Bragg reflections are near or over our limit for a glass, so there may be some crystalline order.", "In cell 2, some interpolated modes away from Γ are imaginary, and are left out."]}}, "minimum_thermal_conductivity": {"method": "Cahill and Pohl's formula, for comparison, with the speeds of sound from Voigt's averages of VASP's r²SCAN+rVV10 elastic constants. For those a learned potential proposed how the ions follow a strain.", "known_error": "For about 75 oxides and nitrides, the value at 300 K was a median 1.0 times the measured one, and 0.7 to 1.6 for eight in ten. Such cells' Young's moduli average about a fifth under the measured ones, so the speeds are probably a tenth low.", "longitudinal_and_transverse_speeds_km_per_s": [5.04, 2.57], "at_300_k_w_per_m_k": 0.97, "at_high_temperature_w_per_m_k": 1.1}, "thermodynamics": {"method": "Our harmonic sums over the same r²SCAN+rVV10 modes of our DFT code, at constant volume.", "known_error": "They weren't checked against measurements. They leave out anharmonicity, expansion, the glass transition and the configurational entropy.", "heat_capacity_j_per_g_k": {"100 K": 0.126, "150 K": 0.191, "200 K": 0.243, "250 K": 0.282, "300 K": 0.311, "400 K": 0.348, "500 K": 0.369, "600 K": 0.382}, "vibrational_entropy_at_300_k_j_per_k_and_mole_of_atoms": 19.5, "zero_point_energy_mev_per_atom": 69.4}, "vibrations": {"method": "Our sums over the same harmonic r²SCAN+rVV10 modes and Allen–Feldman diffusivities of our DFT code, with the cells pooled. A participation ratio is 1 where all atoms share a mode's energy equally.", "known_error": "They weren't checked against measurements. In four cells of various glasses, VASP's wavenumbers agreed within about 5 cm⁻¹ (root mean square). So small a cell describes the lowest band poorly, and overstates a localised mode's participation ratio.", "columns": ["per cent of the modes", "their mean diffusivity in mm²/s", "per cent of the conductivity at 300 K", "their mean participation ratio at Γ", "per cent of the infrared intensity at Γ, by the Born charges of every cell"], "by_wavenumber_per_cm": {"0 to 50": [1.5, 0.883, 5.3, 0.19, 0.1], "50 to 100": [7.5, 0.465, 13.7, 0.21, 0.7], "100 to 150": [9.7, 0.368, 13.8, 0.25, 1.5], "150 to 200": [8.3, 0.322, 10.0, 0.32, 3.6], "200 to 250": [7.8, 0.261, 7.4, 0.37, 6.5], "250 to 300": [7.4, 0.287, 7.3, 0.38, 10.4], "300 to 350": [7.3, 0.308, 7.3, 0.37, 14.0], "350 to 400": [7.2, 0.326, 7.2, 0.38, 12.7], "400 to 450": [7.2, 0.332, 6.8, 0.36, 12.4], "450 to 500": [7.0, 0.31, 5.7, 0.36, 10.0], "500 to 550": [6.6, 0.294, 4.7, 0.32, 7.9], "550 to 600": [5.8, 0.287, 3.7, 0.3, 7.0], "600 to 650": [4.4, 0.278, 2.4, 0.29, 4.8], "650 to 700": [3.2, 0.276, 1.5, 0.29, 2.5], "700 to 750": [3.3, 0.314, 1.6, 0.27, 1.8], "750 to 800": [3.3, 0.244, 1.1, 0.21, 1.7], "800 to 850": [1.8, 0.14, 0.3, 0.11, 1.2], "850 to 900": [0.7, 0.08, 0.1, 0.04, 0.9], "900 to 950": [0.1, 0.097, 0.0, 0.02, 0.2]}}, "dielectric_response": {"method": "Perturbation theory in r²SCAN+rVV10 by our DFT code, on a shifted 2×2×2 mesh, with the ions' part from the harmonic modes at Γ. One soft mode can dominate that part in a cell, so these are medians over every cell.", "known_error": "These weren't themselves checked against measurements. In 356 oxide cells both constants were a median 2% above those of a method in VASP, whose static constant erred by about 25% against measured oxides. That one was 1.6 to 1.8 times too high for five of nine films with much La or Zr, and only 0.4 to 0.6 of the four highest measured constants, those of Nb₂O₅, SrTa₂O₆, LaLuO₃ and a bismuth borate.", "electronic_dielectric_constant": 4.69, "static_dielectric_constant": 21.6, "mean_born_charges_e": {"Hf": 5.14, "O": -2.53, "Ti": 4.83}}, "run_times": ["r²SCAN+rVV10 relaxation, perturbation theory with a field and Allen–Feldman sums in our DFT code, 6 runs (99 to 102 atoms): 739 to 991 s each on 16 vCPUs (AMD EPYC)."]}